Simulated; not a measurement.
{"formula": "Fr3CoF7", "space_group": "Pbam", "property": "magnetic ground state among collinear orders", "method": {"name": "r²SCAN+U (U = 2.3 eV on Co)", "program": "dft", "known_error": "On oxides and halides with a U in our tests, it told rightly whether a magnet has a net moment or is an antiferromagnet in 158 of 184, missed measured ordered moments by 0.3 μB on average, and gave an order to 10 of 11 that really have none."}, "notes": ["The moments are spins alone, and a site's is that within a sphere whose radius is about 0.4 of its atom's shortest bond.", "The values with spin–orbit coupling rest on a further run, with no atom moved and the spins started along c. All the others leave it out.", "Nearly all the compounds of Fr from which the hull is built are copies of like elements' compounds, so a missing competing phase is likelier than usual.", "In our tests on five chlorides and bromides, the gap in r²SCAN with a U was up to 1.5 eV too narrow. We have tested no fluoride, whose gap may be several eV too narrow.", "With a U, an order of the d orbitals can distort a crystal far more than it really does."], "caution": "Some of these results are doubtful; see the notes after them.", "values": {"magnetic_order": "ferromagnetic", "kind_of_order_is_decided_in_this_method": false, "net_moment_μB_per_formula_unit": 1.0, "magnetisation_T": 0.051, "site_moments_μB": {"Co": 0.92}, "with_spin_orbit": {"sizes_of_spin_moments_μB": {"Co": 0.92}, "net_spin_moment_μB_per_formula_unit": 1.0}, "without_it_on_the_same_k_points": {"sizes_of_spin_moments_μB": {"Co": 0.92}, "net_spin_moment_μB_per_formula_unit": 1.0}, "list_of_orders": [{"order": "parallel spins", "energy_meV_per_magnetic_atom": 0}, {"order": "spins opposed in none of the Co–Co pairs at 5.98 Å and all at 6.36 Å", "energy_meV_per_magnetic_atom": 0.0}, {"order": "spins opposed in half of the Co–Co pairs at 5.98 Å and none at 6.36 Å", "energy_meV_per_magnetic_atom": 0.0}, {"order": "spins opposed in all of the Co–Co pairs at 5.98 Å and none at 6.36 Å", "energy_meV_per_magnetic_atom": 0.1}]}, "structure": {"cell": {"a": 8.436, "b": 8.469, "c": 6.362}, "sites": [["Fr", "2a", 0, 0, 0], ["Fr", "4h", 0.1917, 0.3077, 0.5], ["Co", "2c", 0, 0.5, 0], ["F", "2b", 0, 0, 0.5], ["F", "4g", 0.1492, 0.3499, 0], ["F", "8i", 0.1074, 0.6035, 0.2006]], "relaxed_in": "r²SCAN+U (U = 2.3 eV on Co)", "starting_structure": "a guess, made by putting other elements into another crystal's structure, with its cell estimated from like compounds, by learned potentials and a fit to DFT's volumes"}, "ground_state": {"method": "r²SCAN+U", "program": "dft", "energy_above_hull_meV_per_atom": 0}, "notes_on_the_results": {"notes": ["By their coarse meshes of k-points, the list's energies can be several meV off.", "The lowest orders that were compared lie within 1 meV per magnetic atom of each other, so in this method the crystal would order only below about 10 K, if at all, unless other pairs of spins couple more strongly.", "The crystal's structure is within 0.1 Å of space group P4/mbm.", "The crystal's relaxation began in space group P4/mbm with 22 atoms in the primitive cell, and didn't keep that symmetry.", "The magnetic order is undecided, since the lowest states are too close to rank with confidence. One of them has opposed spins and no net moment, and the values are for another.", "This is the lowest state found from 12 collinear starts. The list's distances and energies, per Co, are from rougher runs with fewer k-points, on the structure relaxed from parallel spins. The list leaves out further states, from +0.1 up.", "The electrons with a U may settle in several states, and this is the lowest that a search found in this cell. The orbitals with a U have less symmetry than the starting structure, and the atoms were free to follow. A run that starts from free atoms' orbitals, with high parallel spins, ends instead in another insulating state with moments of 3.4 μB. Before DFT's relaxation, which may have begun from a structure that a learned potential had relaxed, that lies 38 meV per atom above the lowest state that a search of the orbitals finds."]}}